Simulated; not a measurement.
{"formula": "AgSO3F", "space_group": "P2_1", "property": "point defect", "of": {"defect": "F vacancy", "site": ["F", "2a", 0.2396, 0.7582, 0.6177]}, "method": {"name": "r²SCAN supercell at one k-point, searched from several starting structures in PBEsol, corrected for its size, and set against HSE06's band edges", "program": "VASP 6.6.1, with our DFT code for the band edges and the permittivity, and pydefect 0.10.1 for the correction", "known_error": "Seven anion vacancies' levels were 0.6 eV from measured ones on average, and localised holes were up to 0.8 eV too deep; formation energies were 0.5 eV off for Schottky and Frenkel pairs, nearly all in halides, and a like calculation of neutral oxygen vacancies was 0.8 eV off."}, "notes": ["The remaining notes are on the crystal's structure and ground state.", "r²SCAN puts Cu's and Ag's filled d levels too high, so such a compound's gap is typically 0.8 to 1.5 eV too narrow, and can close."], "caution": "Some of these results are doubtful; see the notes after them.", "values": {"host_band_gap_eV": 4.39, "stable_charges": [1, 0, -1], "transition_levels": [{"charges": "+1/0", "above_valence_band_eV": null, "below_conduction_band_eV": null}, {"charges": "0/-1", "above_valence_band_eV": 2.03, "below_conduction_band_eV": 2.37, "kind": "hole localised at the defect"}], "formation_energy_with_fermi_level_at_valence_band_top_eV": {"+1": -0.27, "0": 0.89, "-1": 2.92}, "formation_energy_with_fermi_level_in_mid_gap_eV": 0.72, "growth_for_these_energies": {"favours_the_defect": "most", "chemical_potentials_from_elements_at_0_K_eV": {"F": -2.62}, "in_equilibrium_with": ["solid AgS₂ (structure by analogy)", "solid Ag₃SO₄ from our own calculations", "solid Ag₂S₂O₇ from the Materials Project"]}, "opposite_growth": {"chemical_potentials_from_elements_at_0_K_eV": {"F": -1.92}, "in_equilibrium_with": ["O₂ gas at 1000 K and 1 bar", "solid SO₂F₂ from the Materials Project", "solid AgF from our own calculations"], "adds_to_formation_energy_eV": 0.7}, "unpaired_electrons": {"+1": 0, "0": 1, "-1": 0}}, "structure": {"cell": {"a": 5.402, "b": 8.205, "c": 7.57, "beta": 94.94}, "sites": [["Ag", "2a", 0.2074, 0, 0.1942], ["Ag", "2a", 0.2076, 0.5253, 0.2227], ["S", "2a", 0.2742, 0.2844, 0.6511], ["S", "2a", 0.3231, 0.7619, 0.8228], ["O", "2a", 0.0593, 0.2676, 0.7523], ["O", "2a", 0.2156, 0.6151, 0.8896], ["O", "2a", 0.2201, 0.9144, 0.8791], ["O", "2a", 0.2632, 0.4164, 0.5261], ["O", "2a", 0.4067, 0.2599, 0.1705], ["O", "2a", 0.488, 0.7646, 0.2457], ["F", "2a", 0.2396, 0.7582, 0.6177], ["F", "2a", 0.2587, 0.1233, 0.5315]], "relaxed_in": "r²SCAN", "starting_structure": "a calculated one from the Materials Project"}, "ground_state": {"method": "r²SCAN", "program": "our DFT code", "energy_above_hull_meV_per_atom": 0, "magnetic_order": "none"}, "notes_on_the_results": {"notes": ["Charges from +1 to −1 were calculated, in a supercell of 72 atoms whose images lie 9.7 Å apart. There, at one mean-value k-point, away from Γ, VASP relaxed eight defect structures with PBEsol, and then, with r²SCAN, the best at each charge that the defect held. A relaxation stops, often at its first step in the second functional, once it is predicted to gain under 4 meV more in the first or 8 meV in the second, and that gain is counted. One that runs out of steps may have up to 50 meV left. The size correction (after Kumagai and Oba) uses a static permittivity of 5.6 to 6.3 by axis. Of two sites it is on the one that is lowest at a charge of +1, by 0.06 eV in PBEsol. Its other charges were started only there, and on another site its levels may differ.", "Aligned by the mean electrostatic potential, HSE06's valence-band top lies 0.96 eV below r²SCAN's, and its conduction-band bottom 0.57 eV above r²SCAN's, whose gap is 2.86 eV with the supercell's settings. Unless it is said below, a deep level stays put while those edges move, so its depth changes by that edge's shift.", "The level (+1/0) isn't settled, since if the localised hole comes out too deep, it comes out too near the valence band. The crossing (+1/−1) doesn't depend on that, and lies 1.60 eV above the valence-band top. At the level (0/−1) the hole is localised on and around one Ag (one with 3 O neighbours). Its energy is taken from the orbital that it empties, in the distorted cell with that orbital filled, since r²SCAN would spread it out, and moves with the valence-band top from r²SCAN to HSE06. In our tests holes that spread this far over their neighbours came out 0.2 to 0.3 eV too deep in a cell of the usual size.", "At a charge of +1, one S atom nearby moves 1.0 Å away from the site, and then has 3 O at 1.43 Å. At a charge of −1, one O atom nearby moves 1.6 Å towards the site, and then has 1 S at 1.50 Å. At a charge of 0 the defect has the localised hole. 34% of its orbital is on one Ag, with 38% in all on three O and 16% on one S nearby. The Ag's 3 bonds to O, of 2.45 to 2.67 Å, change by between −0.24 and +0.04 Å. At one O, the angle between its two bonds opens from 111° to 129°.", "The following capture's numbers are only for information, and aren't settled, since the carrier is loosely trapped, and in GaN such a one's emission came out 0.8 eV too low. At a charge of 0 the defect can capture an electron from the conduction-band bottom, which frees 2.37 eV. The atoms then move, by 8.0 amu^½ Å in mass-weighted distance, and give 1.08 eV to phonons, so the emission peaks at 1.29 eV. Of that relaxation, 0.40 eV is the correction for the cell's size, mostly for the ions' polarisation beyond it. The motion and its forces are only those within the cell. By the forces that set off that motion, the phonons' mean energy is 67 meV, and so the Huang–Rhys factor is 16. That makes the band 0.64 eV wide at half its height in the cold, and 0.69 eV at 300 K. The two states' parabolas cross 0.38 eV up, which is the classical barrier to capture without light. Any error in HSE06's gap passes into these energies.", "By this method a hole also traps itself in the perfect crystal, by 1.04 eV, so no more than the rest of its depth binds it to the defect.", "These numbers aren't settled, and are only for information. Counted from the valence-band top, the runs put the level (+1/0) at 1.17 eV.", "F₂ and O₂ are taken as no richer than at 1000 K and 1 bar, and all else is at 0 K. With the Fermi level less than 0.27 eV above the valence-band top, or less than 1.47 eV below the conduction-band bottom, its energy is below zero, so it would form until it had pushed the Fermi level back.", "Only the nearest neighbours are listed, so longer bonds may be left out. HSE06 often makes so wide a gap too narrow, by a few tenths of an eV or, in the widest, by over 2 eV, so levels may lie further from one edge or both than is given, and one just inside the true gap may be missed. The edges' error also passes into the formation energies of charged states, and of those with a shallow or localised carrier."]}, "run_times": {"this_property": ["Our DFT code, r²SCAN single point (24 atoms, 36 k-points): 24 s on 4 vCPUs (Intel Xeon 6975P-C).", "Our DFT code, HSE06 single point with band energies (24 atoms, 36 k-points, bands at 1 k-point): 2.5 min on 16 vCPUs (AMD EPYC).", "Our DFT code, r²SCAN single point with band energies (24 atoms, 60 k-points, bands at 4 k-points): 18 s on 4 vCPUs (AMD EPYC 9R45).", "Our DFT code, r²SCAN DFPT Γ-point phonons, permittivity and Born charges with their ground state (24 atoms, 36 k-points, further k-points of its own for the field's response): 7 s on one H100 GPU.", "pydefect, finite-size charge corrections, 11 runs: 2 to 3 s each on 4 vCPUs, summing to 24 s.", "Its runs, timed or not, include those on the perfect crystal, and any on an element, but not those behind its hull of competing phases."]}}